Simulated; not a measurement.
{"material": "amorphous SiO₂/largely crystalline HfO₂ with an oxide layer of 75% V and 25% Ta", "family": "dipole layers between amorphous silica and largely crystalline hafnia", "design": {"dopant": "Ta", "codopant": "V", "share": 75}, "added_cations_1e14_per_cm2": {"Ta": 1.81, "V": 5.44}, "method": "Learned potentials made this structure. NEP89 quenched the two films, and PET-MAD relaxed them, and then, with every mass set to 25 u, melted the middle of the stack at 5000 K, held it at 3200 K for 4.5 ps, cooled it to 1400 K in 9 ps and then to 100 K, and relaxed it. r²SCAN at 500 eV (PAW, Γ point, dipole correction) then relaxed it for up to 12 steps, towards 0.12 eV/Å. Atoms tagged 0 stayed where the potentials put them, and those tagged 2 moved as one body. The undoped stacks' and crystalline oxides' values were calculated beforehand in the DFT code, with the same PAW files. A threshold shift is the vacuum step of a blank, which is the same stack with a layer of HfO₂, less this stack's.", "check_against_measurements": "This method missed its check: for six elements, differences between mean shifts were 0.32 V off, where 0.25 was allowed and predicting no change gives 0.44. That supports a large change's direction, and not its size. The other quantities are unchecked. No measured shift was compared for V.", "limits": "There is no silicon channel, gate metal or fixed charge, and the layer was put at the interface by hand. The potentials have no explicit long-range electrostatics. PET-MAD's energies favour large dipoles more than r²SCAN's do, so it probably exaggerates differences between layers. The slab's free faces can set its gap. The melt's height is fixed by an assumed volume for each oxide, which the added thickness mostly repeats.", "note": "This is one small glass. Its step scatters from glass to glass by 0.6 to 1.2 V, depending on the layer, so only the mean of many is a prediction. A state's shares are as the DFT code divides it among the atoms, and another division would give other shares.", "zero_of_the_shifts": "The blank only adds HfO₂ to HfO₂, which should shift nothing, yet its vacuum step lies 0.26 ± 0.05 V from that of the stack with no layer, for an unknown cause. So the zero of these shifts is unsure by about that much, and those from the blank were mostly more negative than the measured ones.", "threshold_shift_of_all_cells_V": {"mean": -0.383, "standard_error": 0.068, "cells": 124, "mean_from_the_stack_with_no_layer": -0.123}, "r2SCAN": {"vacuum_step_hafnia_less_silica_eV": -0.83, "slab_gap_eV": 1.895, "highest_filled_state_shares": {"O": 0.95, "Si": 0.0, "Hf": 0.05, "V": 0.0, "Ta": 0.0}, "lowest_empty_state_shares": {"O": 0.27, "Si": 0.02, "Hf": 0.0, "V": 0.7, "Ta": 0.01}, "threshold_shift_V": -0.815, "largest_force_left_eV_per_angstrom": 1.18, "dopants": {"Ta": {"effective_coordination_number": 4.73, "oxygen_bond_angstrom": 1.908, "share_of_its_oxygens_on_Si": 0.2, "share_of_its_oxygens_on_Hf": 0.4}, "V": {"effective_coordination_number": 4.07, "oxygen_bond_angstrom": 1.742, "share_of_its_oxygens_on_Si": 0.24, "share_of_its_oxygens_on_Hf": 0.52}}, "Si_O_Si_bridges": 44, "oxygens_on_one_Si": 8, "O_O_bonds": 0}, "structure_from_the_learned_potentials": {"cell_angstrom": [10.5, 10.5, 30.0], "elements": "O O O O O O Si Si Si O O O Si O Si Si Si Si O O O O O Si O O O Si O O Si O O O Si O O O Si O O Si O O O O O Si Si O Si O O O O O Si O O Si O Si O Si Si Si O O Si O O O O Hf Hf O Hf Hf O O Hf O O O Hf O O O O O O O Hf O Hf O O O O O Hf Hf O O O Hf Hf Hf O Hf O Hf O O O Hf O Hf O O O O O Hf O O O O O Hf O O Hf O Hf O O O Hf O O Hf Hf O V O O O Ta O O O V O O O O O O V O V O O V O O V O O O Ta", "tags": "1100110000001101000110000111010110110110110000010000101110000101010101111222211212222121212221212122212221121111211212122121111222121111111122121111111111111111111111111111", "positions_angstrom": [[0.551, 6.086, 12.176], [2.337, 5.549, 10.298], [2.245, 6.961, 5.959], [9.739, 0.756, 5.172], [1.111, 1.067, 11.177], [7.346, 10.394, 9.931], [4.377, 3.445, 6.74], [8.325, 4.834, 6.52], [2.793, 5.748, 6.887], [3.972, 4.904, 6.108], [1.731, 2.239, 8.81], [9.006, 8.667, 5.5], [5.054, 10.483, 12.121], [4.464, 9.135, 12.747], [6.05, 4.673, 8.748], [7.745, 0.602, 11.35], [5.438, 9.182, 6.576], [8.047, 7.608, 6.297], [8.058, 1.578, 6.943], [3.143, 2.69, 10.926], [3.834, 7.588, 10.724], [2.16, 9.079, 7.709], [0.265, 2.458, 6.748], [9.608, 6.411, 8.531], [4.755, 3.789, 8.3], [7.074, 4.044, 9.826], [2.923, 7.074, 13.098], [0.218, 10.236, 11.198], [3.973, 8.956, 5.901], [7.522, 4.805, 12.376], [6.451, 1.424, 6.82], [7.767, 2.217, 11.451], [3.237, 3.528, 13.402], [10.213, 9.863, 7.379], [0.802, 5.266, 10.754], [0.664, 3.66, 10.823], [1.187, 9.284, 5.302], [5.261, 5.802, 9.644], [4.025, 2.739, 12.284], [9.506, 5.06, 7.633], [9.947, 5.85, 10.015], [2.196, 6.742, 14.506], [5.422, 9.258, 8.219], [1.712, 4.614, 7.359], [3.032, 2.526, 6.626], [6.487, 8.022, 6.17], [5.645, 2.652, 6.108], [3.703, 6.316, 9.738], [9.346, 2.083, 6.082], [3.34, 6.514, 8.199], [2.411, 8.58, 6.173], [6.914, 4.845, 7.367], [6.657, 0.051, 12.42], [8.411, 7.38, 7.906], [0.426, 9.501, 9.798], [9.231, 0.089, 11.663], [1.656, 2.412, 10.426], [0.404, 7.352, 8.302], [8.251, 6.157, 5.583], [1.647, 2.975, 7.381], [6.047, 0.08, 6.017], [4.212, 7.613, 12.307], [5.942, 1.275, 8.353], [6.96, 3.634, 11.4], [10.173, 9.781, 5.758], [5.858, 10.439, 9.252], [8.738, 3.546, 5.599], [4.826, 0.021, 10.495], [0.667, 8.96, 8.323], [5.43, 3.402, 11.84], [0.568, 8.993, 12.244], [4.297, 1.219, 12.79], [7.108, 9.308, 18.864], [2.06, 4.418, 23.296], [9.057, 4.412, 23.302], [0.308, 0.277, 23.004], [0.314, 7.002, 24.397], [5.88, 5.401, 19.326], [5.575, 9.491, 21.101], [7.311, 5.528, 23.017], [5.547, 0.464, 19.565], [7.311, 0.278, 23.011], [5.563, 5.858, 24.828], [0.293, 2.999, 22.813], [3.81, 1.749, 24.397], [9.012, 9.307, 21.202], [2.058, 0.609, 24.814], [1.767, 1.155, 18.157], [5.557, 3.046, 24.781], [1.977, 9.428, 21.239], [2.068, 8.302, 24.76], [3.827, 8.251, 22.809], [0.304, 1.75, 24.396], [6.326, 5.768, 17.279], [3.818, 7.004, 24.396], [2.176, 6.938, 20.68], [9.064, 8.299, 24.774], [5.663, 4.313, 21.155], [2.064, 5.862, 24.82], [2.052, 3.049, 24.763], [5.564, 9.664, 23.292], [0.452, 3.07, 20.638], [9.06, 0.604, 24.822], [3.813, 0.278, 23.002], [5.568, 8.3, 24.772], [7.29, 2.907, 20.685], [7.22, 8.11, 20.53], [5.563, 4.413, 23.305], [9.339, 8.117, 19.238], [3.871, 3.15, 20.714], [2.082, 4.187, 21.249], [2.015, 5.709, 18.871], [5.555, 0.604, 24.82], [0.683, 9.548, 19.236], [9.099, 3.796, 21.088], [7.307, 1.75, 24.404], [7.627, 1.072, 19.985], [9.059, 9.663, 23.295], [3.122, 7.345, 15.649], [9.066, 5.856, 24.826], [3.818, 3.0, 22.816], [3.842, 4.761, 19.361], [3.815, 5.526, 23.012], [2.826, 2.89, 17.716], [9.015, 0.864, 17.561], [6.932, 3.714, 18.906], [4.21, 2.173, 18.93], [9.051, 3.047, 24.78], [7.306, 2.997, 22.819], [2.062, 9.668, 23.289], [8.614, 7.548, 16.972], [0.31, 5.525, 23.011], [3.684, 8.306, 20.572], [8.725, 7.383, 12.955], [6.952, 8.561, 16.524], [2.248, 1.683, 20.739], [8.968, 5.008, 17.526], [0.664, 7.47, 14.44], [0.415, 8.027, 20.688], [5.463, 1.798, 21.029], [0.308, 8.249, 22.811], [7.316, 7.004, 24.403], [9.152, 10.336, 19.336], [7.317, 8.248, 22.814], [3.398, 8.417, 16.994], [0.648, 6.683, 17.388], [6.633, 7.644, 14.811], [2.805, 4.77, 17.017], [7.497, 1.273, 16.63], [3.596, 10.081, 19.437], [5.084, 8.81, 17.045], [6.056, 0.966, 17.636], [9.657, 6.681, 18.108], [0.083, 6.129, 19.708], [7.841, 5.378, 15.042], [10.392, 1.236, 20.104], [3.105, 7.542, 18.522], [7.602, 6.302, 19.889], [4.786, 4.896, 15.012], [3.354, 4.178, 15.119], [2.505, 9.692, 16.738], [1.884, 0.354, 19.606], [3.401, 2.576, 15.858], [1.885, 5.205, 14.679], [7.552, 4.759, 16.643], [7.426, 10.25, 15.555], [5.556, 6.724, 12.565], [10.45, 7.516, 12.905], [7.369, 3.074, 16.075], [5.304, 7.153, 20.258], [1.236, 3.728, 18.839], [7.165, 6.368, 13.536]]}, "structure_after_r2SCAN": {"cell_angstrom": [10.5, 10.5, 30.0], "elements": "O O O O O O Si Si Si O O O Si O Si Si Si Si O O O O O Si O O O Si O O Si O O O Si O O O Si O O Si O O O O O Si Si O Si O O O O O Si O O Si O Si O Si Si Si O O Si O O O O Hf Hf O Hf Hf O O Hf O O O Hf O O O O O O O Hf O Hf O O O O O Hf Hf O O O Hf Hf Hf O Hf O Hf O O O Hf O Hf O O O O O Hf O O O O O Hf O O Hf O Hf O O O Hf O O Hf Hf O V O O O Ta O O O V O O O O O O V O V O O V O O V O O O Ta", "tags": "1100110000001101000110000111010110110110110000010000101110000101010101111222211212222121212221212122212221121111211212122121111222121111111122121111111111111111111111111111", "positions_angstrom": [[0.679, 6.001, 12.182], [2.365, 5.515, 10.267], [2.245, 6.961, 5.959], [9.739, 0.756, 5.172], [1.14, 1.011, 11.18], [7.373, 10.352, 9.9], [4.377, 3.445, 6.74], [8.325, 4.834, 6.52], [2.793, 5.748, 6.887], [3.972, 4.904, 6.108], [1.731, 2.239, 8.81], [9.006, 8.667, 5.5], [5.108, 10.5, 12.124], [4.536, 9.139, 12.737], [6.05, 4.673, 8.748], [7.823, 0.574, 11.303], [5.438, 9.182, 6.576], [8.047, 7.608, 6.297], [8.058, 1.578, 6.943], [3.106, 2.717, 11.042], [3.907, 7.579, 10.723], [2.16, 9.079, 7.709], [0.265, 2.458, 6.748], [9.608, 6.411, 8.531], [4.755, 3.789, 8.3], [7.151, 4.088, 9.772], [3.139, 6.959, 13.086], [0.275, 10.14, 11.246], [3.973, 8.956, 5.901], [7.596, 4.684, 12.382], [6.451, 1.424, 6.82], [7.938, 2.186, 11.315], [3.733, 3.679, 13.44], [10.213, 9.863, 7.379], [0.828, 5.238, 10.737], [0.664, 3.63, 10.802], [1.187, 9.284, 5.302], [5.267, 5.787, 9.645], [4.165, 2.734, 12.261], [9.506, 5.06, 7.633], [9.978, 5.849, 10.01], [2.504, 6.698, 14.547], [5.422, 9.258, 8.219], [1.712, 4.614, 7.359], [3.032, 2.526, 6.626], [6.487, 8.022, 6.17], [5.645, 2.652, 6.108], [3.714, 6.311, 9.74], [9.346, 2.083, 6.082], [3.34, 6.514, 8.199], [2.411, 8.58, 6.173], [6.914, 4.845, 7.367], [6.709, 0.121, 12.393], [8.411, 7.38, 7.906], [0.462, 9.455, 9.815], [9.27, -0.009, 11.655], [1.662, 2.379, 10.446], [0.404, 7.352, 8.302], [8.251, 6.157, 5.583], [1.647, 2.975, 7.381], [6.047, 0.08, 6.017], [4.368, 7.609, 12.287], [5.942, 1.275, 8.353], [7.087, 3.578, 11.32], [10.173, 9.781, 5.758], [5.877, 10.435, 9.25], [8.738, 3.546, 5.599], [4.86, 0.036, 10.501], [0.667, 8.96, 8.323], [5.547, 3.213, 11.614], [0.629, 8.913, 12.308], [4.326, 1.217, 12.811], [7.892, 9.197, 18.8], [3.018, 4.331, 23.273], [10.015, 4.325, 23.28], [1.266, 0.19, 22.982], [1.271, 6.915, 24.375], [6.842, 5.299, 19.274], [6.511, 9.405, 21.066], [8.269, 5.44, 22.995], [6.494, 0.399, 19.502], [8.269, 0.191, 22.989], [6.52, 5.771, 24.806], [1.25, 2.911, 22.791], [4.767, 1.662, 24.374], [9.957, 9.195, 21.13], [3.016, 0.522, 24.792], [2.784, 1.228, 18.118], [6.514, 2.959, 24.759], [2.962, 9.319, 21.223], [3.026, 8.215, 24.738], [4.785, 8.164, 22.786], [1.262, 1.663, 24.374], [7.036, 5.435, 17.227], [4.776, 6.917, 24.374], [3.109, 6.865, 20.626], [10.022, 8.212, 24.752], [6.6, 4.231, 21.121], [3.022, 5.775, 24.798], [3.009, 2.961, 24.741], [6.521, 9.576, 23.27], [1.392, 3.068, 20.615], [10.018, 0.517, 24.799], [4.77, 0.191, 22.98], [6.526, 8.213, 24.749], [8.253, 2.792, 20.692], [8.111, 8.064, 20.475], [6.52, 4.326, 23.282], [10.336, 8.197, 19.035], [4.842, 3.063, 20.703], [3.062, 4.118, 21.212], [2.822, 5.741, 18.861], [6.512, 0.516, 24.797], [1.655, 9.593, 19.268], [10.044, 3.76, 21.082], [8.265, 1.663, 24.382], [8.558, 0.965, 19.952], [10.017, 9.576, 23.272], [3.537, 7.411, 15.536], [10.024, 5.769, 24.803], [4.775, 2.912, 22.793], [4.763, 4.616, 19.223], [4.773, 5.439, 22.99], [3.854, 3.0, 17.726], [9.964, 0.726, 17.463], [7.902, 3.62, 18.95], [5.172, 2.087, 18.886], [10.008, 2.96, 24.757], [8.263, 2.91, 22.796], [3.019, 9.58, 23.266], [9.314, 7.452, 16.936], [1.267, 5.437, 22.989], [4.635, 8.216, 20.558], [8.931, 7.142, 13.102], [7.689, 8.559, 16.494], [3.191, 1.618, 20.719], [9.789, 4.968, 17.408], [0.933, 7.261, 14.516], [1.341, 8.018, 20.656], [6.414, 1.702, 21.006], [1.265, 8.162, 22.789], [8.273, 6.916, 24.381], [10.134, 10.353, 19.286], [8.275, 8.161, 22.791], [4.135, 8.341, 16.906], [1.438, 6.565, 17.398], [7.117, 7.533, 14.935], [3.828, 4.893, 16.898], [8.463, 1.158, 16.51], [4.557, 10.009, 19.409], [5.777, 8.885, 16.885], [7.048, 0.864, 17.558], [10.395, 6.689, 18.089], [0.944, 6.15, 19.737], [8.456, 5.294, 14.982], [11.287, 1.306, 19.998], [4.032, 7.471, 18.451], [8.562, 6.351, 19.586], [5.631, 5.024, 14.656], [4.11, 4.328, 15.118], [3.155, 9.58, 16.964], [2.92, 0.354, 19.52], [4.28, 2.746, 15.751], [2.479, 5.145, 14.858], [8.384, 4.633, 16.532], [8.307, 10.13, 15.444], [5.768, 6.834, 12.565], [10.566, 7.382, 13.012], [8.294, 2.939, 15.939], [6.262, 7.017, 20.293], [2.208, 3.746, 18.768], [7.094, 6.086, 13.717]]}, "run_times": ["melt and quench of 2 cells with the learned potential PET-MAD, 64 runs (172 atoms): 4,335 to 5,712 s each on 4 vCPUs (AMD EPYC).", "r²SCAN relaxation, 128 runs (172 atoms): 114 to 1,247 s each on 16 vCPUs (AMD EPYC, Intel Xeon).", "HSE06 single point, 4 runs (172 atoms): 740 to 2,369 s each on 16 vCPUs (AMD EPYC, Intel Xeon)."]}